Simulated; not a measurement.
{"formula": "HfTiAs", "space_group": "Pnma", "property": "magnetic moments under pressure", "method": {"name": "r²SCAN, from cells of slightly less and more volume with the shape and atoms relaxed, at 0 K", "program": "dft", "known_error": "In our tests of r²SCAN on three strongly magnetic metals, the net moment's fall with pressure was within 12% of the measured one in two of them, but three times too small in YFe₂, and in 29 crystals whose d ln m/d ln V was 1 or more, another meta-GGA found no magnetic order in half, and typically differed by a factor of two in the rest."}, "notes": ["The values leave out spin–orbit coupling."], "caution": "Some of these results are doubtful; see the notes after them.", "structure": {"cell": {"a": 6.87, "b": 3.617, "c": 8.358}, "sites": [["Hf", "4c", 0.0432, 0.25, 0.165], ["Ti", "4c", 0.1324, 0.25, 0.5584], ["As", "4c", 0.2572, 0.25, 0.8579]], "relaxed_in": "r²SCAN", "starting_structure": "a calculated one from the Open Quantum Materials Database"}, "values": {"log_moment_slope_with_log_volume": 11.9, "hydrostatic_bulk_modulus_GPa": 146}, "ground_state": {"method": "r²SCAN", "program": "dft", "energy_above_hull_meV_per_atom": 0, "magnetic_order": "antiferromagnetic", "kind_of_order_is_decided_in_this_method": false}, "notes_on_the_results": {"notes": ["With 2% less and more volume (steps of 0.02 in ln V), and the shape and atoms relaxed, in the same magnetic order, the pressure changes by +3.06 and −2.79 GPa, which is a bulk modulus of 146 GPa. Each 1% of volume changes a by 0.33%, b by 0.30% and c by 0.37%.", "The integral of the spin density's size, which is 0.15 μB per atom, changes by −25.00% when squeezed and by +22.43% when stretched, so d ln m/d ln V is 11.86.", "Its elastic constants didn't settle whether the structure is mechanically stable, and these results are for it with its symmetry kept.", "The remaining notes are on the crystal's structure and ground state.", "The magnetic order is undecided, since the lowest states are too close to rank with confidence. DFT often gives a metal weak moments that the real one lacks, so this one's may not be real."]}, "run_times": {"this_property": ["r²SCAN relaxation in a fixed cell, 9 runs (24 atoms, 224 k-points, spin-polarised): from 69 s (1 step) to 5.3 min (4 steps) on 16 vCPUs, summing to 25 min."]}}